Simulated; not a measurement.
{"formula": "Na3TcBr8", "space_group": "C222", "property": "band gap", "method": {"name": "HSE06, without phonons or spin–orbit coupling", "program": "dft", "known_error": "In our tests HSE06 and r²SCAN disagreed on which magnets are half-metals, as on Co₂MnSi and Co₂FeSi, and we have no test of one spin's gap against measurement."}, "notes": ["HSE06 exaggerates a metal's splitting of the spins, and can make a half-metal of one that really has no such gap, or no moments.", "The calculation keeps the crystal's symmetry, so it could miss a gap that needs orbitals or charges to order, or atoms to pair.", "Spin–orbit coupling, which is left out, can open a gap in a partly filled 4d or 5d shell.", "The remaining notes are on the crystal's structure and ground state.", "Without a U, r²SCAN+rVV10 can turn an insulating oxide or halide with moments into a metal.", "r²SCAN+rVV10 can give a metal moments that are too large, or that the real one lacks, and can choose the wrong order."], "caution": "The crystal's structure or ground state is in some doubt; see the notes after the results.", "structure": {"cell": {"a": 7.122, "b": 11.322, "c": 8.734}, "sites": [["Na", "2a", 0, 0, 0], ["Na", "4k", 0.25, 0.25, 0.7517], ["Tc", "2d", 0, 0, 0.5], ["Br", "4g", 0, 0.2541, 0], ["Br", "4h", 0, 0.2218, 0.5], ["Br", "8l", 0.2471, -0.0039, 0.7066]], "relaxed_in": "r²SCAN+rVV10", "starting_structure": "a calculated one from the Alexandria database"}, "values": {"band_gap_eV": 0.0, "gap_of_one_spin_eV": 2.46}, "ground_state": {"method": "r²SCAN+rVV10", "program": "dft", "energy_above_hull_meV_per_atom": 84, "band_gap_eV": 0.0, "magnetic_order": "ferromagnetic", "kind_of_order_is_decided_in_this_method": false}, "notes_on_the_results": {"notes": ["It is a half-metal in HSE06: the minority spin has a gap of 2.46 eV, with the Fermi level about 0.2 eV above the gap's lower edge.", "In r²SCAN+rVV10 it isn't a half-metal.", "The remaining notes are on the crystal's structure and ground state.", "The magnetic order is undecided, since the lowest states are too close to rank with confidence.", "The ground state's Fermi level lies about 0.3 eV below a gap of about 1.2 eV, with 1 hole between them for every 12 atoms."]}, "run_times": {"this_property": ["HSE06 single point with band energies (12 atoms, 48 k-points, bands at 8 k-points, spin-polarised): 37 s on 16 vCPUs (AMD EPYC).", "HSE06 single point with band energies (12 atoms, 48 k-points, bands at 8 k-points, spin-polarised): 29 s on 32 vCPUs (AMD EPYC).", "PBEsol+U single point, 6 runs (12 atoms, 8 k-points, spin-polarised): 5 to 6 s each on 4 vCPUs (AMD EPYC), summing to 33 s.", "PBEsol+U search for the lowest filling of the orbitals (12 atoms, 8 k-points, spin-polarised, light settings): 4 s on 4 vCPUs (AMD EPYC).", "Together these used 28 vCPU-minutes."]}}